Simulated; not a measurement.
{"formula": "Cs2ReF7", "space_group": "C2/c", "property": "effective masses", "method": {"name": "r²SCAN without spin–orbit coupling or phonons, as the bare bands' conductivity masses, averaged over each edge's carriers at 300 K", "program": "The DFT code and BoltzTraP2 26.3.1"}, "notes": ["A carrier's mass is the harmonic mean over directions.", "The distance to the next band is the least at one k-point, among the states within 0.1 eV of the edge.", "A density-of-states mass is that of one band with both spins which would hold as many carriers.", "Spin–orbit coupling on its heavy atoms can change the masses markedly.", "The moments are held in their order, which a real crystal may have lost at 300 K. Another order, even of nearly the same energy, can halve or double a heavy mass.", "Values are capped at 50 mₑ. A heavier mass is only rough, and the interpolation's noise can make it far too light.", "Coordinates of k are in the reciprocal axes of the conventional cell.", "The remaining notes are on the crystal's structure and ground state.", "With spin–orbit coupling a gap in r²SCAN is usually too narrow, so it needn't be nearer the real one than the gap without.", "The magnetic orders were compared without spin–orbit coupling, which is strong on Re, and can change which is lowest.", "r²SCAN can choose the wrong magnetic order, or give one to a crystal that really has none."], "caution": "Some of these results are doubtful; see the notes after them.", "values": {"electron_mass_mₑ": "over 50", "electron_masses_by_direction_mₑ": {"at 3° from the normal to the bc plane": "over 50", "along b": "over 50", "at 3° from c": "over 50"}, "electron_density_of_states_mass_mₑ": 24, "effective_density_of_conduction_states_at_300_K_per_cm3": 2.9e+21, "conduction_bottom_at": "zone-boundary point k = (0.5, 0.5, 0)", "distance_to_the_next_conduction_band_of_its_spin_eV": 0.0, "distance_to_the_conduction_bottom_of_the_other_spin_eV": 0.75, "hole_mass_mₑ": "over 50", "hole_masses_by_direction_mₑ": {"at 22° from c": "over 50", "at 21° from [101]": "over 50", "along b": "over 50"}, "hole_density_of_states_mass_mₑ": 20, "effective_density_of_valence_states_at_300_K_per_cm3": 2.2e+21, "valence_top_at": "Γ", "distance_to_the_next_valence_band_of_its_spin_eV": 0.0, "distance_to_the_valence_top_of_the_other_spin_eV": 2.53}, "structure": {"cell": {"a": 15.267, "b": 6.479, "c": 10.421, "beta": 134.1}, "sites": [["Cs", "8f", 0.1686, 0.0463, 0.254], ["Re", "4e", 0, 0.529, 0.25], ["F", "4e", 0, 0.8299, 0.25], ["F", "8f", 0.0707, 0.2838, 0.4042], ["F", "8f", 0.0762, 0.3801, 0.9854], ["F", "8f", 0.1577, 0.4629, 0.8233]], "relaxed_in": "r²SCAN", "starting_structure": "a calculated one from the Alexandria database"}, "ground_state": {"method": "r²SCAN", "program": "dft", "energy_above_hull_meV_per_atom": 10, "magnetic_order": "ferromagnetic", "kind_of_order_is_decided_in_this_method": false}, "notes_on_the_results": {"notes": ["Electrons, whose edge lies at the zone-boundary point k = (0.5, 0.5, 0): 59 mₑ at 3° from the normal to the bc plane, 61 along b and 420 at 3° from c, with a harmonic mean of 84. Their density-of-states mass, that of one band with both spins which would hold as many carriers as all their valleys do, is 23.9 mₑ. At the edge's own wavevector, the next band of its spin lies 0.01 eV higher. Among the states within 0.1 eV of the edge, that vertical distance falls to zero. The other spin's edge lies about 0.75 eV higher.", "Holes, whose edge lies at Γ: 79 mₑ at 22° from c, 150 at 21° from [101] and 290 along b, with a harmonic mean of 130. Their density-of-states mass, that of one band with both spins which would hold as many carriers as all their valleys do, is 19.6 mₑ. At the edge's own wavevector, the next band of its spin lies 0.04 eV lower. Among the states within 0.1 eV of the edge, that vertical distance falls to zero. The other spin's edge lies about 2.53 eV lower.", "The gap of these bands, 2.15 eV, is well under HSE06's, 3.61, so their edges may be other states than the real ones, or have other shapes.", "A check of the slopes at some points suggests that the interpolation makes the holes about 7% too light.", "The remaining notes are on the crystal's structure and ground state.", "The magnetic order is undecided, since the lowest states are too close to rank with confidence.", "Without a U, the gap in r²SCAN of a compound with moments on an open d shell can be several times too narrow."], "on_the_method": {"known_error": "We have no test on magnets or on bands as narrow as its electrons' and holes', whose masses depend strongly on the functional, and whose real carriers often hop as small polarons."}}, "run_times": {"this_property": ["r²SCAN single point with band energies, 5 runs (20 atoms, 108 k-points, spin-polarised): from 18 s (bands at 45 k-points) to 73 s (bands at 320 k-points) on 16 vCPUs, summing to 3.3 min.", "BoltzTraP2, band interpolation and Boltzmann transport (20 atoms, 8 bands, 55 irreducible k-points): 6 s on 4 vCPUs (AMD EPYC).", "Together these used 53 vCPU-minutes."]}}